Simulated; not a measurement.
{"formula": "NbC", "space_group": "Fm-3m", "property": "relaxed structure and ground state", "method": {"name": "PBE+D3", "program": "dft", "in_general": "The crystal is relaxed with density functional theory in a plane-wave PAW code, using PBE+D3, with spin. That is PBE, a GGA functional, with the D3(BJ) correction for dispersion forces. DFT starts from a learned potential's guess (PET-MAD or PET-OMat) where that lies near the starting structure, and from the starting structure too where the guess goes far. A few collinear magnetic orders are tried wherever a moment survives, and the relaxation keeps the starting symmetry unless such an order lowers it. All this is at 0 K, for perfectly ordered crystals, without zero-point energy, spin–orbit coupling or a Hubbard U."}, "values": {"volume_Å3_per_atom": 11.01, "density_g_per_cm3": 7.91, "formation_energy_eV_per_atom": -0.589, "band_gap_eV": 0.0, "magnetic_order": "none"}, "structure": {"cell": {"a": 4.45}, "sites": [["Nb", "4a", 0, 0, 0], ["C", "4b", 0.5, 0.5, 0.5]], "relaxed_in": "PBE+D3", "starting_structure": "a measured one from the Crystallography Open Database", "before_relaxation": {"space_group": "Fm-3m", "cell": {"a": 4.469}, "sites": [["Nb", "4a", 0, 0, 0], ["C", "4b", 0.5, 0.5, 0.5]]}}, "measured": ["Measured at an unlisted temperature: a = 4.469 Å (Wyckoff, Crystal Structures, volume 1, 1963; COD 9008682). The relaxed volume is 1.3% smaller."], "notes_on_the_results": {"notes": ["Relaxed NbC: space group Fm-3m, 2 atoms in the primitive cell, 11.01 Å³ per atom, 7.91 g/cm³", "Neighbours: Nb has 6 C at 2.22 Å and 12 Nb at 3.15 Å [NbC₆ octahedron]. C has 6 Nb at 2.22 Å.", "Formation energy: −0.589 eV per atom, from bcc Nb (space group Im-3m) and graphite (space group P6_3/mmc).", "Magnetism: no moments. No lower state came from starting with parallel spins.", "Band gap (PBE+D3): none, so it is a metal. The density of states at the Fermi level, averaged over about 0.1 eV, is 0.36 per eV per atom."]}, "run_times": {"this_calculation": ["PBE+D3 single point, 4 runs (2 atoms): from 1 s (13×13×13 k-mesh, light settings) to 3 s (13×13×13 k-mesh, spin-polarised, light settings) on 4 vCPUs (Intel Xeon), summing to 8 s.", "PBE+D3 relaxation, 2 runs (2 atoms): 11 s (16×16×16 k-mesh, 5 steps) and 11 s (21×21×21 k-mesh, 4 steps) on 4 vCPUs (Intel Xeon).", "PBE+D3 single point with band energies (2 atoms, 2,000 k-points, bands at 298 k-points): 2 s on 4 vCPUs (Intel Xeon).", "s-dftd3, D3 dispersion energies at several volumes (2 atoms): 1 s on 4 vCPUs (AMD EPYC).", "Together these used 2.2 vCPU-minutes."]}}